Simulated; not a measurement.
{"formula": "Zr2Co3Cu", "space_group": "P6_3/mmc", "property": "Bader charges", "method": {"name": "r²SCAN, with Bader's analysis of the density", "program": "our DFT code", "known_error": "In our tests on over 100 crystals, our DFT code's and VASP's mean charges of an element differed by 0.01 e in the median, and by about 0.3 e at most, in perchlorates, where our DFT code's match a calculation with all the electrons."}, "notes": ["A Bader charge is not an oxidation state: in a salt it's usually smaller, and in an alloy it also counts how the atoms share the space.", "Our own script averages the atoms' charges, and gives any maximum of the density on a bond between two like atoms of a non-metal or metalloid to those atoms.", "Electrons between the atoms, as in an electride, count as an atom's unless the density has a maximum there.", "The remaining notes are on the crystal's structure and ground state.", "r²SCAN puts the magnetic metals Cr, Fe and Co too low in energy beside many of their compounds, so one that has been made can seem unstable, most of all where that element is among its competing phases.", "r²SCAN can give a metal moments that are too large, or that the real one lacks, and can choose the wrong order."], "values": {"mean_charges_e": {"Zr": 1.37, "Co": -0.66, "Cu": -0.75}, "mean_basin_volumes_Å3": {"Zr": 14.2, "Co": 14.3, "Cu": 14.4}}, "structure": {"cell": {"a": 4.876, "c": 8.329}, "sites": [["Zr", "4f", "1/3", "2/3", 0.0696], ["Co", "6h", 0.8302, 0.6604, 0.25], ["Cu", "2a", 0, 0, 0]], "relaxed_in": "r²SCAN", "starting_structure": "a calculated one from the Alexandria database"}, "ground_state": {"method": "r²SCAN", "program": "our DFT code", "energy_above_hull_meV_per_atom": 61, "magnetic_order": "ferromagnetic"}, "run_times": {"this_property": ["Our DFT code, r²SCAN single point with Bader charges (12 atoms, 600 k-points, spin-polarised): 34 s on 16 vCPUs (AMD EPYC)."]}}